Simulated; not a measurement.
{"material": "amorphous Y₀.₈Ta₀.₂O₁.₇ on SiGe₃", "family": "amorphous insulators on silicon, germanium and other cubic channels", "design": {"channel": "SiGe3", "host": "Y", "guest": "Ta", "share": 0.2, "nitrogen": 0}, "what": "one periodic stack of amorphous Y₀.₈Ta₀.₂O₁.₇ and SiGe₃(001), with two interfaces", "formula": "Ta9Y35Ge64O91Si24", "method": "A stack is periodic, with two abrupt interfaces on SiGe₃(001), and has no native oxide, interlayer, hydrogen or fixed charge. The insulator has just enough extra anions to take the electrons of the faces' cut bonds. The channel is an unstrained, ordered cell of eight atoms, and not a random alloy. The insulator was melted and quenched between the faces by the learned potential PET-MAD, with every mass set to 25 u, under restraints that keep the channel whole, its back bonds free of anions, the anions apart and the film unpolarised. Then r²SCAN relaxed it for up to about eight steps at one k-point, with the channel's inner planes held, and lined up the two sides by the potentials at their atoms. The insulator's edges are medians over 6 cells of the glass alone, which PET-MAD quenched and r²SCAN relaxed. They are from PBE0 with 1/ε∞ of exact exchange, in one snapshot of PET-MAD's zero-point and 300 K vibrations. The channel's edges are HSE06's at r²SCAN's lattice, with the valence edge raised as spin–orbit coupling raises r²SCAN's. The code is our DFT code, but for the channel's lattice and spin–orbit shift and the glass's ε∞, which are VASP's.", "check_against_measurements": {"summary": "This method failed its check, against internal photoemission from one group on 12 channels and photoemission from seven groups on silicon. Between channels, a change in the insulator's conduction edge over the channel's valence edge was 0.68 eV off (root mean square), where 0.5 was allowed and predicting no change gives 0.70. A change of insulator was 0.69 eV off for electrons, against 0.64, and 0.87 for holes, against 0.92. Without silica, both were about twice as far off as predicting no change. Against internal photoemission, the conduction edges of insulators other than silica lay 0.5 eV too low on silicon, on average, and 0.5 eV too high on germanium. Barriers for holes were 0.7 eV too high on average, and Al₂O₃'s and HfO₂'s on silicon 0.9 to 2.3 eV too high. Nine of the alloy channels weren't compared, SiGe among them. The channel's gap, which the barrier for electrons subtracts, is unchecked, as are the density, the permittivity and the bonds.", "properties": {}}, "caveats": ["The potential feels no long-range field, and it sets where the ions near the interface end up, and so the interface's dipole. Melting eight pairs again in r²SCAN moved their mean barriers by up to 0.7 eV, and the standard errors leave that out.", "A stack has a gap if r²SCAN gives it over 0.3 eV at its one k-point. The others are averaged in, and the mean is unsound if they are the majority.", "By our own rule, a cell is partly crystallised if its cations' strongest Bragg peak is over half a perfect crystal's. Glassy ones have 0.15 to 0.4 of it, and some lie between.", "The hybrid's gaps of these glasses can miss those of real films by about 2 eV either way. Silica's is 9.9 eV against a measured 8.9 (Afanas'ev and Stesmans, 2000)."], "this_stack": {"electron_barrier_ev": 2.224, "hole_barrier_ev": 2.797, "r2scan_gap_at_one_k_point_ev": 1.209}, "mean_of_all_stacks": {"electron_barrier_ev": 2.164, "hole_barrier_ev": 2.856, "percent_with_a_gap": 90.0}, "partly_crystallised": false, "strongest_bragg_peak_of_the_cations": 0.301, "mean_atom_of_the_channel_faces": {"bonds_to_insulator_anions": 1.938, "bonds_to_insulator_cations": 0.0, "bonds_along_the_face": 0.125, "share_with_under_four_bonds": 0.0}, "largest_force_left_ev_angstrom": 0.814, "quench_ps": 13.8, "structure_from_learned_potential": {"lattice_angstrom": [[11.229, 0.0, 0.0], [0.0, 11.229, 0.0], [0.0, 0.0, 32.227]], "sites_fractional": [["Ge", 0.0311, 0.0125, 0.4352], ["Ge", 0.2272, 0.2431, 0.4393], ["Ge", 0.9795, 0.4799, 0.4338], ["Ge", 0.2752, 0.7741, 0.4321], ["Ge", 0.4813, 0.9889, 0.4315], ["Ge", 0.7823, 0.2587, 0.4396], ["Ge", 0.5206, 0.5264, 0.4309], ["Ge", 0.7358, 0.7341, 0.4334], ["Ge", 0.3651, 0.1302, 0.3923], ["Ge", 0.3758, 0.6273, 0.3877], ["Ge", 0.8823, 0.1217, 0.3925], ["Ge", 0.868, 0.6169, 0.3901], ["Si", 0.1221, 0.3741, 0.3914], ["Si", 0.133, 0.878, 0.3895], ["Si", 0.6347, 0.3716, 0.3955], ["Si", 0.6279, 0.8797, 0.3913], ["Si", 0.2498, 0.0029, 0.3477], ["Si", 0.2475, 0.4972, 0.3492], ["Si", 0.7524, 0.0005, 0.3498], ["Si", 0.7454, 0.4938, 0.3484], ["Ge", 0.002, 0.2502, 0.3481], ["Ge", 0.0, 0.7496, 0.3501], ["Ge", 0.5021, 0.2532, 0.3514], ["Ge", 0.5048, 0.7558, 0.3474], ["Ge", 0.1264, 0.1236, 0.3049], ["Ge", 0.3736, 0.3764, 0.3049], ["Ge", 0.1264, 0.6236, 0.3049], ["Ge", 0.3736, 0.8764, 0.3049], ["Ge", 0.6264, 0.1236, 0.3049], ["Ge", 0.8736, 0.3764, 0.3049], ["Ge", 0.6264, 0.6236, 0.3049], ["Ge", 0.8736, 0.8764, 0.3049], ["Ge", 0.0014, 0.9986, 0.2604], ["Ge", 0.2486, 0.2514, 0.2604], ["Ge", 0.0014, 0.4986, 0.2604], ["Ge", 0.2486, 0.7514, 0.2604], ["Ge", 0.5014, 0.9986, 0.2604], ["Ge", 0.7486, 0.2514, 0.2604], ["Ge", 0.5014, 0.4986, 0.2604], ["Ge", 0.7486, 0.7514, 0.2604], ["Ge", 0.3736, 0.1236, 0.2168], ["Ge", 0.3736, 0.6236, 0.2168], ["Ge", 0.8736, 0.1236, 0.2168], ["Ge", 0.8736, 0.6236, 0.2168], ["Si", 0.1264, 0.3764, 0.2168], ["Si", 0.1264, 0.8764, 0.2168], ["Si", 0.6264, 0.3764, 0.2168], ["Si", 0.6264, 0.8764, 0.2168], ["Si", 0.2486, 0.9986, 0.1742], ["Si", 0.2486, 0.4986, 0.1742], ["Si", 0.7486, 0.9986, 0.1742], ["Si", 0.7486, 0.4986, 0.1742], ["Ge", 0.0014, 0.2514, 0.1742], ["Ge", 0.0014, 0.7514, 0.1742], ["Ge", 0.5014, 0.2514, 0.1742], ["Ge", 0.5014, 0.7514, 0.1742], ["Ge", 0.1264, 0.1236, 0.1307], ["Ge", 0.3736, 0.3764, 0.1307], ["Ge", 0.1264, 0.6236, 0.1307], ["Ge", 0.3736, 0.8764, 0.1307], ["Ge", 0.6264, 0.1236, 0.1307], ["Ge", 0.8736, 0.3764, 0.1307], ["Ge", 0.6264, 0.6236, 0.1307], ["Ge", 0.8736, 0.8764, 0.1307], ["Ge", 0.0056, 0.0013, 0.0822], ["Ge", 0.2469, 0.2521, 0.0846], ["Ge", 0.0014, 0.5057, 0.0857], ["Ge", 0.2487, 0.7511, 0.0842], ["Ge", 0.499, 0.0066, 0.0839], ["Ge", 0.7473, 0.2478, 0.0843], ["Ge", 0.5064, 0.4972, 0.0861], ["Ge", 0.7483, 0.75, 0.086], ["Ge", 0.3518, 0.1123, 0.0375], ["Ge", 0.3797, 0.6209, 0.0439], ["Ge", 0.872, 0.124, 0.0378], ["Ge", 0.869, 0.6229, 0.0404], ["Si", 0.1255, 0.3863, 0.0417], ["Si", 0.1378, 0.8803, 0.0365], ["Si", 0.6314, 0.3806, 0.04], ["Si", 0.6353, 0.8821, 0.0436], ["Si", 0.269, 0.9177, 0.9764], ["Si", 0.264, 0.4982, 0.9981], ["Si", 0.7685, 0.9754, 0.9942], ["Si", 0.7991, 0.4559, 0.9988], ["Ge", 0.9596, 0.3, 0.0028], ["Ge", 0.9803, 0.7704, 0.9967], ["Ge", 0.4671, 0.278, 0.0031], ["Ge", 0.5086, 0.7527, 0.0029], ["O", 0.3906, 0.8889, 0.6185], ["O", 0.6235, 0.6344, 0.4554], ["O", 0.6096, 0.7086, 0.8541], ["O", 0.9205, 0.2896, 0.8491], ["Y", 0.4202, 0.3782, 0.9088], ["Ta", 0.1477, 0.6733, 0.9112], ["Y", 0.7078, 0.6423, 0.9137], ["O", 0.9773, 0.2235, 0.7129], ["Y", 0.2198, 0.7292, 0.8154], ["Y", 0.2868, 0.7566, 0.5692], ["Y", 0.3891, 0.5711, 0.746], ["O", 0.3878, 0.8716, 0.4497], ["Y", 0.7868, 0.0973, 0.6157], ["Y", 0.2438, 0.533, 0.4996], ["Y", 0.8903, 0.6094, 0.705], ["O", 0.1603, 0.0751, 0.7655], ["O", 0.5688, 0.2674, 0.7411], ["Y", 0.5986, 0.1603, 0.5255], ["O", 0.4552, 0.2305, 0.8714], ["O", 0.0218, 0.4682, 0.6838], ["Y", 0.9146, 0.3118, 0.5582], ["O", 0.2015, 0.7148, 0.6289], ["O", 0.228, 0.2415, 0.6748], ["Y", 0.1279, 0.3417, 0.7244], ["Y", 0.0295, 0.7335, 0.5122], ["Y", 0.8073, 0.7048, 0.8243], ["O", 0.2858, 0.7223, 0.8815], ["O", 0.884, 0.3716, 0.4589], ["O", 0.3025, 0.2969, 0.7883], ["O", 0.3637, 0.5825, 0.5487], ["Y", 0.8069, 0.6231, 0.5973], ["O", 0.2239, 0.5528, 0.7867], ["O", 0.1759, 0.3004, 0.8643], ["Y", 0.0103, 0.8621, 0.6146], ["O", 0.0008, 0.7096, 0.9456], ["O", 0.2221, 0.7237, 0.4803], ["Y", 0.9509, 0.4149, 0.9026], ["O", 0.814, 0.7938, 0.8846], ["O", 0.5924, 0.0156, 0.6343], ["O", 0.6348, 0.0812, 0.8365], ["Y", 0.8167, 0.9305, 0.5222], ["Ta", 0.5255, 0.5663, 0.836], ["O", 0.8479, 0.5399, 0.8615], ["O", 0.9534, 0.6894, 0.642], ["Y", 0.2914, 0.815, 0.6772], ["Ta", 0.7752, 0.1777, 0.8467], ["O", 0.4872, 0.7996, 0.5495], ["Y", 0.2834, 0.9387, 0.8892], ["O", 0.2674, 0.3267, 0.4831], ["O", 0.2159, 0.5764, 0.9594], ["O", 0.1463, 0.9605, 0.6578], ["O", 0.4293, 0.698, 0.6972], ["O", 0.8865, 0.78, 0.5593], ["Ta", 0.2974, 0.9811, 0.7612], ["O", 0.6772, 0.5464, 0.8018], ["O", 0.4734, 0.4726, 0.6415], ["O", 0.1065, 0.5327, 0.8836], ["O", 0.8818, 0.8926, 0.9763], ["O", 0.7265, 0.2423, 0.5683], ["Y", 0.8902, 0.4419, 0.8025], ["Y", 0.5369, 0.6159, 0.5274], ["Ta", 0.7631, 0.88, 0.7354], ["O", 0.1341, 0.6191, 0.5514], ["Y", 0.5616, 0.1321, 0.6909], ["O", 0.4793, 0.2844, 0.5551], ["O", 0.358, 0.4833, 0.8534], ["O", 0.6939, 0.2407, 0.6569], ["O", 0.9166, 0.624, 0.7738], ["O", 0.6538, 0.5241, 0.569], ["O", 0.2421, 0.8238, 0.7463], ["O", 0.5161, 0.251, 0.9526], ["O", 0.7582, 0.1759, 0.4845], ["O", 0.9356, 0.4883, 0.5828], ["Y", 0.2922, 0.082, 0.6397], ["O", 0.6898, 0.0201, 0.957], ["O", 0.3898, 0.8395, 0.9818], ["Y", 0.0705, 0.1577, 0.833], ["O", 0.6411, 0.7598, 0.6166], ["O", 0.7012, 0.8461, 0.7878], ["O", 0.2423, 0.4055, 0.6086], ["O", 0.4407, 0.5083, 0.4768], ["O", 0.5679, 0.5129, 0.7216], ["Ta", 0.3392, 0.3722, 0.6546], ["O", 0.1158, 0.0224, 0.874], ["Y", 0.5995, 0.3556, 0.6042], ["O", 0.4294, 0.6821, 0.8041], ["Y", 0.0922, 0.5516, 0.6184], ["O", 0.0479, 0.5558, 0.4744], ["O", 0.1294, 0.8691, 0.5548], ["O", 0.1362, 0.1184, 0.4592], ["Y", 0.9602, 0.9074, 0.8972], ["O", 0.184, 0.8447, 0.9424], ["O", 0.7336, 0.7422, 0.7037], ["Ta", 0.6428, 0.411, 0.7589], ["O", 0.7336, 0.2123, 0.899], ["O", 0.0687, 0.7689, 0.8653], ["O", 0.9226, 0.2418, 0.6196], ["O", 0.9248, 0.0346, 0.5642], ["O", 0.2878, 0.4568, 0.702], ["O", 0.566, 0.5012, 0.8892], ["Y", 0.0146, 0.0391, 0.7024], ["O", 0.8014, 0.4896, 0.9495], ["Y", 0.8631, 0.3374, 0.6728], ["Y", 0.5662, 0.1012, 0.9114], ["O", 0.9248, 0.9017, 0.7409], ["O", 0.0731, 0.3686, 0.7909], ["O", 0.8971, 0.9768, 0.6534], ["O", 0.525, 0.0638, 0.4749], ["O", 0.261, 0.107, 0.5736], ["O", 0.088, 0.2543, 0.5388], ["O", 0.3093, 0.9075, 0.8177], ["O", 0.4502, 0.0428, 0.7787], ["O", 0.695, 0.0183, 0.7182], ["O", 0.7139, 0.3008, 0.8065], ["Y", 0.5306, 0.8902, 0.826], ["O", 0.6557, 0.9842, 0.5578], ["O", 0.3036, 0.0353, 0.9508], ["O", 0.3589, 0.0029, 0.7036], ["O", 0.814, 0.7792, 0.4771], ["O", 0.3586, 0.3967, 0.98], ["O", 0.4766, 0.9484, 0.8842], ["Y", 0.282, 0.2845, 0.5533], ["O", 0.5947, 0.6909, 0.9638], ["O", 0.4949, 0.4352, 0.7938], ["O", 0.4399, 0.2342, 0.6442], ["O", 0.994, 0.9461, 0.4836], ["O", 0.8919, 0.054, 0.8459], ["O", 0.9952, 0.2909, 0.9503], ["Ta", 0.227, 0.4047, 0.8224], ["Y", 0.492, 0.2174, 0.8068], ["Y", 0.0991, 0.0603, 0.5348], ["O", 0.802, 0.4279, 0.7374], ["Y", 0.5883, 0.6269, 0.6679], ["Ta", 0.5538, 0.8878, 0.5966], ["O", 0.7602, 0.5229, 0.6562]]}, "structure_after_r2scan": {"lattice_angstrom": [[11.229, 0.0, 0.0], [0.0, 11.229, 0.0], [0.0, 0.0, 32.227]], "sites_fractional": [["Ge", 0.0178, 0.0126, 0.4347], ["Ge", 0.2165, 0.2383, 0.4402], ["Ge", 0.9793, 0.4838, 0.4292], ["Ge", 0.2732, 0.7821, 0.4371], ["Ge", 0.502, 0.9734, 0.4352], ["Ge", 0.77, 0.2804, 0.4388], ["Ge", 0.5083, 0.5287, 0.4306], ["Ge", 0.7294, 0.723, 0.4329], ["Ge", 0.3749, 0.1257, 0.3991], ["Ge", 0.366, 0.633, 0.3892], ["Ge", 0.8685, 0.1265, 0.3951], ["Ge", 0.8657, 0.6183, 0.3876], ["Si", 0.1215, 0.3709, 0.3903], ["Si", 0.1319, 0.8815, 0.3918], ["Si", 0.6269, 0.3809, 0.3938], ["Si", 0.6288, 0.8696, 0.3894], ["Si", 0.254, 0.0046, 0.3498], ["Si", 0.2469, 0.4968, 0.3487], ["Si", 0.7504, 0.9991, 0.3493], ["Si", 0.7439, 0.495, 0.3466], ["Ge", 0.9968, 0.2466, 0.3484], ["Ge", 0.0023, 0.7525, 0.3497], ["Ge", 0.4998, 0.2512, 0.3517], ["Ge", 0.5004, 0.7514, 0.3466], ["Ge", 0.1264, 0.1236, 0.3049], ["Ge", 0.3736, 0.3764, 0.3049], ["Ge", 0.1264, 0.6236, 0.3049], ["Ge", 0.3736, 0.8764, 0.3049], ["Ge", 0.6264, 0.1236, 0.3049], ["Ge", 0.8736, 0.3764, 0.3049], ["Ge", 0.6264, 0.6236, 0.3049], ["Ge", 0.8736, 0.8764, 0.3049], ["Ge", 0.0014, 0.9986, 0.2604], ["Ge", 0.2486, 0.2514, 0.2604], ["Ge", 0.0014, 0.4986, 0.2604], ["Ge", 0.2486, 0.7514, 0.2604], ["Ge", 0.5014, 0.9986, 0.2604], ["Ge", 0.7486, 0.2514, 0.2604], ["Ge", 0.5014, 0.4986, 0.2604], ["Ge", 0.7486, 0.7514, 0.2604], ["Ge", 0.3736, 0.1236, 0.2168], ["Ge", 0.3736, 0.6236, 0.2168], ["Ge", 0.8736, 0.1236, 0.2168], ["Ge", 0.8736, 0.6236, 0.2168], ["Si", 0.1264, 0.3764, 0.2168], ["Si", 0.1264, 0.8764, 0.2168], ["Si", 0.6264, 0.3764, 0.2168], ["Si", 0.6264, 0.8764, 0.2168], ["Si", 0.2486, 0.9986, 0.1742], ["Si", 0.2486, 0.4986, 0.1742], ["Si", 0.7486, 0.9986, 0.1742], ["Si", 0.7486, 0.4986, 0.1742], ["Ge", 0.0014, 0.2514, 0.1742], ["Ge", 0.0014, 0.7514, 0.1742], ["Ge", 0.5014, 0.2514, 0.1742], ["Ge", 0.5014, 0.7514, 0.1742], ["Ge", 0.1264, 0.1236, 0.1307], ["Ge", 0.3736, 0.3764, 0.1307], ["Ge", 0.1264, 0.6236, 0.1307], ["Ge", 0.3736, 0.8764, 0.1307], ["Ge", 0.6264, 0.1236, 0.1307], ["Ge", 0.8736, 0.3764, 0.1307], ["Ge", 0.6264, 0.6236, 0.1307], ["Ge", 0.8736, 0.8764, 0.1307], ["Ge", 0.0009, 0.0038, 0.0837], ["Ge", 0.2424, 0.2506, 0.0829], ["Ge", 0.0025, 0.5049, 0.086], ["Ge", 0.2481, 0.7482, 0.0864], ["Ge", 0.4997, 0.0001, 0.0827], ["Ge", 0.7479, 0.248, 0.0848], ["Ge", 0.5047, 0.4988, 0.0869], ["Ge", 0.7506, 0.7487, 0.0872], ["Ge", 0.3718, 0.1304, 0.0343], ["Ge", 0.378, 0.6222, 0.0443], ["Ge", 0.8708, 0.1268, 0.0373], ["Ge", 0.8716, 0.625, 0.0407], ["Si", 0.1223, 0.385, 0.0408], ["Si", 0.1318, 0.876, 0.0419], ["Si", 0.6381, 0.3891, 0.0416], ["Si", 0.637, 0.8755, 0.0441], ["Si", 0.2694, 0.9194, 0.988], ["Si", 0.2634, 0.4976, 0.0002], ["Si", 0.7626, 0.9777, 0.996], ["Si", 0.8018, 0.4615, 0.9988], ["Ge", 0.9566, 0.3034, 0.0021], ["Ge", 0.9771, 0.7788, 0.9996], ["Ge", 0.4827, 0.2923, 0.0032], ["Ge", 0.5106, 0.7499, 0.0044], ["O", 0.3557, 0.8775, 0.6184], ["O", 0.6119, 0.6322, 0.4563], ["O", 0.5921, 0.7025, 0.8541], ["O", 0.8979, 0.2814, 0.8455], ["Y", 0.4117, 0.3773, 0.9106], ["Ta", 0.1489, 0.6763, 0.9149], ["Y", 0.6972, 0.6334, 0.9124], ["O", 0.9401, 0.2108, 0.713], ["Y", 0.2105, 0.7187, 0.8187], ["Y", 0.2553, 0.749, 0.5675], ["Y", 0.3628, 0.5648, 0.7452], ["O", 0.3925, 0.8721, 0.4553], ["Y", 0.7498, 0.0808, 0.6149], ["Y", 0.2229, 0.5312, 0.4973], ["Y", 0.8573, 0.5959, 0.7027], ["O", 0.1385, 0.0632, 0.7673], ["O", 0.5344, 0.2602, 0.7415], ["Y", 0.5771, 0.1585, 0.5235], ["O", 0.4392, 0.2256, 0.8746], ["O", 0.9901, 0.4541, 0.6821], ["Y", 0.8769, 0.2895, 0.5562], ["O", 0.1631, 0.7072, 0.628], ["O", 0.1937, 0.2252, 0.675], ["Y", 0.0896, 0.3296, 0.7222], ["Y", 0.0018, 0.7336, 0.5103], ["Y", 0.781, 0.6964, 0.8216], ["O", 0.2874, 0.7196, 0.8851], ["O", 0.8856, 0.3797, 0.4556], ["O", 0.2756, 0.2687, 0.8009], ["O", 0.3349, 0.5713, 0.5497], ["Y", 0.7772, 0.6089, 0.5953], ["O", 0.204, 0.544, 0.7886], ["O", 0.1253, 0.3234, 0.8676], ["Y", 0.9853, 0.8399, 0.615], ["O", 0.0089, 0.7257, 0.9486], ["O", 0.216, 0.7317, 0.4854], ["Y", 0.9501, 0.4088, 0.8982], ["O", 0.8105, 0.7825, 0.8824], ["O", 0.5556, 0.9993, 0.6376], ["O", 0.6154, 0.0691, 0.8379], ["Y", 0.776, 0.9206, 0.5191], ["Ta", 0.5048, 0.5591, 0.8359], ["O", 0.8333, 0.5315, 0.8593], ["O", 0.9206, 0.6706, 0.6406], ["Y", 0.2595, 0.8037, 0.6765], ["Ta", 0.7583, 0.168, 0.8445], ["O", 0.4555, 0.7899, 0.5502], ["Y", 0.2578, 0.9335, 0.8866], ["O", 0.2453, 0.3244, 0.4849], ["O", 0.2156, 0.5737, 0.9605], ["O", 0.1169, 0.9476, 0.6584], ["O", 0.3962, 0.6839, 0.6942], ["O", 0.8565, 0.7746, 0.5595], ["Ta", 0.2752, 0.9703, 0.7611], ["O", 0.6523, 0.5344, 0.8021], ["O", 0.4413, 0.4556, 0.6444], ["O", 0.0927, 0.5538, 0.8833], ["O", 0.8769, 0.8963, 0.9782], ["O", 0.6873, 0.2267, 0.5706], ["Y", 0.8647, 0.4332, 0.8002], ["Y", 0.5077, 0.6075, 0.5285], ["Ta", 0.7345, 0.8684, 0.7334], ["O", 0.1033, 0.6118, 0.55], ["Y", 0.5299, 0.1187, 0.6927], ["O", 0.4466, 0.2675, 0.5543], ["O", 0.3379, 0.4773, 0.8558], ["O", 0.6589, 0.2266, 0.657], ["O", 0.886, 0.614, 0.7716], ["O", 0.6166, 0.5126, 0.5717], ["O", 0.2233, 0.8107, 0.7482], ["O", 0.5184, 0.2542, 0.9524], ["O", 0.7234, 0.2388, 0.4882], ["O", 0.9009, 0.4686, 0.5822], ["Y", 0.2629, 0.0678, 0.6383], ["O", 0.6819, 0.0181, 0.9584], ["O", 0.3979, 0.8566, 0.9902], ["Y", 0.0541, 0.1583, 0.8307], ["O", 0.611, 0.7482, 0.6163], ["O", 0.6743, 0.8386, 0.7865], ["O", 0.2111, 0.3949, 0.611], ["O", 0.4226, 0.5065, 0.4756], ["O", 0.5429, 0.5103, 0.7229], ["Ta", 0.3066, 0.356, 0.6568], ["O", 0.1017, 0.0421, 0.8784], ["Y", 0.5623, 0.3402, 0.605], ["O", 0.409, 0.6737, 0.8042], ["Y", 0.06, 0.537, 0.6151], ["O", 0.0423, 0.5696, 0.4689], ["O", 0.0955, 0.8647, 0.5557], ["O", 0.1229, 0.1158, 0.4603], ["Y", 0.9438, 0.9105, 0.8959], ["O", 0.1998, 0.8698, 0.9477], ["O", 0.7009, 0.73, 0.7027], ["Ta", 0.6134, 0.4011, 0.7585], ["O", 0.7247, 0.2003, 0.8976], ["O", 0.0845, 0.7956, 0.8711], ["O", 0.8876, 0.2231, 0.6192], ["O", 0.8773, 0.0482, 0.5549], ["O", 0.2621, 0.4345, 0.7065], ["O", 0.5524, 0.4966, 0.889], ["Y", 0.9798, 0.028, 0.6995], ["O", 0.8003, 0.4945, 0.9497], ["Y", 0.8285, 0.3239, 0.6706], ["Y", 0.5588, 0.0981, 0.912], ["O", 0.8965, 0.8876, 0.7385], ["O", 0.0541, 0.3616, 0.7895], ["O", 0.868, 0.9606, 0.6503], ["O", 0.5947, 0.0073, 0.4777], ["O", 0.2263, 0.0999, 0.5738], ["O", 0.0569, 0.2478, 0.5392], ["O", 0.293, 0.898, 0.8189], ["O", 0.4285, 0.0335, 0.779], ["O", 0.6716, 0.0108, 0.7177], ["O", 0.6844, 0.2889, 0.8064], ["Y", 0.5095, 0.8867, 0.8279], ["O", 0.6268, 0.9743, 0.5618], ["O", 0.3062, 0.0633, 0.9858], ["O", 0.3316, 0.9917, 0.7039], ["O", 0.8067, 0.7632, 0.4777], ["O", 0.3624, 0.4001, 0.9822], ["O", 0.4498, 0.9535, 0.8865], ["Y", 0.2478, 0.2787, 0.5539], ["O", 0.5844, 0.688, 0.9622], ["O", 0.4659, 0.4266, 0.7946], ["O", 0.4067, 0.2197, 0.645], ["O", 0.9697, 0.9427, 0.4814], ["O", 0.8782, 0.046, 0.8431], ["O", 0.988, 0.296, 0.9492], ["Ta", 0.2056, 0.4003, 0.8241], ["Y", 0.471, 0.2069, 0.8089], ["Y", 0.0641, 0.0544, 0.534], ["O", 0.772, 0.4148, 0.7367], ["Y", 0.5572, 0.6128, 0.6657], ["Ta", 0.5228, 0.8767, 0.5975], ["O", 0.7288, 0.5091, 0.6555]]}, "definitions": "The barrier for holes is the channel's valence edge less the insulator's, and that for electrons is the insulator's conduction edge less the channel's. By our own rule, the glass's valence edge passes over one filled level for every 20 anions, which in oxides usually puts it 0.2 to 0.7 eV under the highest, and with nitrogen can put it further. Its conduction edge passes over up to as many empty levels that are spread over fewer than ten atoms.", "run_times": ["r²SCAN and HSE06 on the channel's crystal in our DFT code (8 atoms): 227 s on 16 vCPUs (AMD EPYC).", "melt, quench and vibrations of the glass with PET-MAD, 6 runs (97 atoms): 1,615 to 3,636 s each on 4 vCPUs (AMD EPYC).", "r²SCAN relaxation of the glass in our DFT code, 6 runs (97 atoms): 122 to 611 s each on 16 vCPUs (AMD EPYC, Intel Xeon).", "levels of the glass in our DFT code, once with HSE06 and twice with dielectric-dependent PBE0, 6 runs (97 atoms): 213 to 469 s each on 16 vCPUs (AMD EPYC, Intel Xeon).", "melt and quench of the insulator on the channel with PET-MAD, 10 runs (223 atoms): 535 to 1,712 s each on 16 vCPUs (AMD EPYC, Intel Xeon).", "r²SCAN relaxation of the stack in our DFT code, 10 runs (223 atoms): 202 to 506 s each on 16 vCPUs (AMD EPYC, Intel Xeon)."]}